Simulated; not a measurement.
{"formula": "KCuCoBr5", "space_group": "C2/c", "property": "orbital make-up of the electronic states", "method": {"name": "r²SCAN+U+rVV10 (U = 2.3 eV on Co), with Löwdin's projections of the states", "program": "our DFT code", "known_error": "In our tests on eleven compounds of Cr to Ni, VASP's U, which acts on other orbitals than our DFT code's, gave the d states 1 to 9 points more of the valence edge, in one made the lowest empty state another band's, and moved the d states' centre up by up to 0.4 eV and the anion's p down by up to 0.6 in the five where those were compared, while another choice of orbitals often changes a share by 10 to 60% of itself."}, "notes": ["Our DFT code projects the states on free atoms' orbitals, made orthogonal by Löwdin's method, and our own script averages over energy, so counts and shares are approximate.", "A shell's centre is the mean energy of the middle 80% of its filled states, over all its element's atoms, and its marks are the means around their 10% and 90% points. Its count includes its share of the bonds, so a formally empty shell has one too.", "Energies are from the valence-band top, and states are counted down to −12 eV, or −17 for K 3p and Br 4p. A shell may have gaps between its marks, so its centre is a mean and needn't be a level. Weight in a distant band can pull a mark far out, and the centre too.", "The U lowers the filled states of the shell that it acts on and raises the empty ones, so these figures depend on its size.", "The shares of the highest filled and the lowest empty state are means over any states that are degenerate with them. Those within 0.3 eV can differ, since a flatter band nearby can outweigh that state.", "The rest of the states lies in shells that aren't named, such as most elements' outer s, or in no orbital, as between the atoms. Most metals' empty p shells aren't projected on, so their neighbours' counts and shares take in part of that weight.", "These states are calculated without spin–orbit coupling, which would split Br 4p.", "The remaining notes are on the crystal's structure and ground state.", "r²SCAN binds monovalent Cu in halides too weakly against divalent Cu and the metal, by 0.3 to 0.5 eV for each Cu atom in our tests against measurement. So it makes the real CuCl, CuBr and CuI unstable, and halides with less Cu too stable.", "r²SCAN+U+rVV10 can choose the wrong magnetic order, or give one to a crystal that really has none."], "caution": "The crystal's structure or ground state is in some doubt; see the notes after the results.", "structure": {"cell": {"a": 9.255, "b": 11.631, "c": 8.98, "beta": 109.11}, "sites": [["K", "4e", 0, 0.3622, 0.25], ["Cu", "4a", 0, 0, 0], ["Co", "4e", 0, 0.6999, 0.25], ["Br", "4e", 0, 0.0767, 0.25], ["Br", "8f", 0.1274, 0.1809, 0.6093], ["Br", "8f", 0.176, 0.4131, 0.9518]], "relaxed_in": "r²SCAN+U+rVV10 (U = 2.3 eV on Co)", "starting_structure": "a calculated one from the Alexandria database"}, "values": {"filled_shells": {"K 3p": {"electrons_per_atom": 6.0, "centre_eV": -12.23, "lower_mark_eV": -12.3, "upper_mark_eV": -12.2}, "Cu 3d": {"electrons_per_atom": 9.5, "centre_eV": -2.09, "lower_mark_eV": -3.7, "upper_mark_eV": -0.8}, "Co 3d": {"electrons_per_atom": 7.3, "centre_eV": -3.35, "lower_mark_eV": -5.0, "upper_mark_eV": -0.9}, "Br 4p": {"electrons_per_atom": 5.5, "centre_eV": -1.87, "lower_mark_eV": -4.0, "upper_mark_eV": -0.4}}, "shares_within_0.3_eV_of_the_valence_band_top_percent": {"Br 4p": 72, "Cu 3d": 18, "Co 3d": 8, "the rest": 2}, "shares_within_0.3_eV_of_the_conduction_band_bottom_percent": {"Br 4p": 52, "Cu 3d": 43, "Co 3d": 2, "the rest": 3}, "shares_of_the_highest_filled_state_percent": {"Br 4p": 72, "Cu 3d": 19, "Co 3d": 9, "the rest": 1}, "shares_of_the_lowest_empty_state_percent": {"Br 4p": 51, "Cu 3d": 44, "Co 3d": 2, "the rest": 3}}, "ground_state": {"method": "r²SCAN+U+rVV10", "program": "our DFT code", "energy_above_hull_meV_per_atom": 44, "magnetic_order": "antiferromagnetic"}, "notes_on_the_results": {"notes": ["The highest energy at which K 3p holds most of the states is −12.19 eV, and the next band begins 6.85 eV above that.", "The remaining notes are on the crystal's structure and ground state.", "In its magnetic order, a distortion shifts atoms by up to 0.09 Å, which is averaged out in the structure that is given.", "The electrons with a U may settle in several states, and this is the lowest that a search found in this cell.", "The crystal has moments on Cu, which has no U, and in our tests on such compounds the gap in r²SCAN+U+rVV10 was typically a third of HSE06's."]}, "run_times": {"this_property": ["Our DFT code, r²SCAN+U+rVV10 single point with density of states (32 atoms, 48 k-points, 245-point k-mesh for the density of states, spin-polarised): 15 min on 16 vCPUs (Intel Xeon)."]}}